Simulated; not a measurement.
{"formula": "NiZn2", "space_group": "Cmcm", "property": "optical response and colour of a metal", "method": {"name": "r²SCAN", "program": "dft", "known_error": "In our tests on 21 metals, its reflectance near 633 nm missed the measured one by 4 percentage points in the median, but by 19 to 28 in copper, TiN and AuAl₂, and in an earlier test by 38 in VN."}, "notes": ["The spectrum is that of independent particles, without local fields or spin–orbit coupling. The free electrons' damping isn't calculated, but taken as 0.1 eV. The transitions between bands are smeared by 0.1 eV, and their lifetimes, which would smooth peaks and dips, are left out.", "A reflectance is a flat surface's at normal incidence, and the colour is that of its mirror reflection in daylight. They and ε are means over polarisations. The film is free-standing and has that mean ε, and the sunlight is AM1.5G. The sphere is far smaller than the wavelength, and a value for a range is a mean over photon energy. The dip is the lowest clear local minimum from 390 to 750 nm, and its place is only rough.", "The lowest plasmon is taken as the first energy at which ε₁ rises through zero with an ε₂ under 2, or under 5 if that zero is sharp. The strongest peak of energy loss can lie far higher. Over 8 eV ε₁ often grazes zero, so the plasmon can be many eV wide, and another zero could have counted. Its energy hasn't been tested against measurement."], "structure": {"cell": {"a": 2.641, "b": 13.26, "c": 4.185}, "sites": [["Ni", "4c", 0, 0.1115, 0.25], ["Zn", "4c", 0, 0.4453, 0.25], ["Zn", "4c", 0, 0.7755, 0.25]], "relaxed_in": "r²SCAN", "starting_structure": "a calculated one from the Open Quantum Materials Database"}, "values": {"unscreened_plasma_energy_of_free_electrons_eV": 6.38, "least_unscreened_plasma_energy_over_polarisations_eV": 5.0, "polarisation_of_plasmon_and_onset": "along c", "lowest_plasmon_eV": 13.06, "interband_onset_eV": null, "reflectance_percent": {"450 nm": 48, "550 nm": 57, "633 nm": 62, "650 nm": 63}, "permittivity_at_633_nm": {"ε1": -6.4, "ε2": 15}, "dip_in_reflectance": {"wavelength_nm": 470, "reflectance_percent": 47}, "interband_ε2": {"0.5 eV": 59, "0.75 eV": 41, "1 eV": 27, "1.25 eV": 21, "1.5 eV": 21, "2 eV": 14, "3 eV": 14, "5 eV": 7.4}, "plasmonic_quality_−ε1/ε2_at_633_nm": 0.42, "colour_CIELAB": {"L*": 80, "a*": 2, "b*": 8, "C*": 9}, "sunlight_absorbed_by_an_opaque_piece_percent": 35, "daylight_through_a_10_nm_film_percent": 29, "width_of_hyperbolic_range_eV": 0.0, "absorption_of_a_small_sphere_in_water_um2_per_um3": {"400 to 700 nm": 17, "700 to 1350 nm": 4.5}, "mean_interband_ε2_from_800_to_2500_nm": 32}, "ground_state": {"method": "r²SCAN", "program": "dft", "energy_above_hull_meV_per_atom": 31, "magnetic_order": "none"}, "notes_on_the_results": {"notes": ["The free electrons' plasma energy is 6.38 eV (5.0 along a, 6.0 along b and 7.8 along c). The plasmon is given for light polarised along c, where the crystal conducts best. With the transitions between bands, the lowest plasmon lies at 13.06 eV, where that polarisation's ε₁ rises through zero and ε₂, with the free electrons' part, is 1.3.", "For light polarised along c, the ε₂ of the transitions between bands is already over 1 at 0.3 eV, the lowest energy that is looked at, so no onset is given. A clear window, in which it stays under 1 just above the plasmon, is looked for only where the plasmon lies under 5 eV.", "At 633 nm, by axis, ε is 5.9 + 18i along a, −15 + 17i along b and −10 + 11i along c. Depending on the polarisation, it reflects 47% along a, 71% along b and 68% along c, a contrast of 24 points.", "The absorption of a small sphere of it in water has no strong, clear peak between 0.5 and 5 eV, but rises to 76 μm² per μm³ by 5 eV. The sphere's plasmon needs ε₁ near −3.5 and a small ε₂.", "From 1.17 eV to 3.30 eV, ε₁ is negative for one polarisation and positive for another. But to count as hyperbolic it has to be larger in size than ε₂ in both, and no such range is 0.05 eV wide. Within that stretch it comes nearest at 2.04 eV, where ε is 6.9 + 19i along a, −13 + 15i along b and −8.6 + 10i along c."]}, "run_times": {"this_property": ["r²SCAN single point with independent-particle optics (6 atoms, 972 k-points, 79 bands, k·p interpolation between the k-points): 2.4 min on 4 vCPUs (Intel Xeon)."]}}